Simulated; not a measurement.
{"formula": "CaNi2PaO6", "space_group": "P2_1", "property": "orbital make-up of the electronic states", "method": {"name": "r²SCAN+U (U = 2.4 eV on Ni), with Löwdin's projections of the states", "program": "our DFT code", "known_error": "In our tests on eleven compounds of Cr to Ni, VASP's U, which acts on other orbitals than our DFT code's, gave the d states 1 to 9 points more of the valence edge, in one made the lowest empty state another band's, and moved the d states' centre up by up to 0.4 eV and the anion's p down by up to 0.6 in the five where those were compared, while another choice of orbitals often changes a share by 10 to 60% of itself."}, "notes": ["Our DFT code projects the states on free atoms' orbitals, made orthogonal by Löwdin's method, and our own script averages over energy, so counts and shares are approximate.", "A shell's centre is the mean energy of the middle 80% of its filled states, over all its element's atoms, and its marks are the means around their 10% and 90% points. Its count includes its share of the bonds, so a formally empty shell has one too.", "What a shell has below the lowest energy that is counted, as in the 2s bands of N, O and F, is left out, so its count can be short.", "Energies are from the valence-band top, and states are counted down to −12 eV. A shell may have gaps between its marks, so its centre is a mean and needn't be a level. Weight in a distant band can pull a mark far out, and the centre too.", "The U lowers the filled states of the shell that it acts on and raises the empty ones, so these figures depend on its size.", "In reality the 5f states of Pa are much changed by spin–orbit coupling and by correlation, which are left out, so their figures are only a rough guide.", "The shares of the highest filled and the lowest empty state are means over any states that are degenerate with them. Those within 0.3 eV can differ, since a flatter band nearby can outweigh that state.", "The rest of the states lies in shells that aren't named, such as most elements' outer s, or in no orbital, as between the atoms. Most metals' empty p shells aren't projected on, so their neighbours' counts and shares take in part of that weight.", "The empty d shell of Ca is projected on for the shares, and not for the counts.", "The d shells of Ca and Pa are wide enough to take in part of the neighbours' states, so their weight in the filled states can be too high.", "The remaining notes are on the crystal's structure and ground state.", "Few compounds of Pa have been made, so a missing competing phase is likelier than usual.", "In our tests on oxides of divalent Mn or Ni, the gap in r²SCAN with a U was mostly too narrow, by up to 1.8 eV.", "r²SCAN+U can choose the wrong magnetic order, or give one to a crystal that really has none.", "With a U, an order of the d orbitals can distort a crystal far more than it really does."], "caution": "The crystal's structure or ground state is in some doubt; see the notes after the results.", "structure": {"cell": {"a": 5.91, "b": 5.4, "c": 8.069, "beta": 99.49}, "sites": [["Ca", "2a", 0.152, 0, 0.3421], ["Ni", "2a", 0.1831, 0.4914, 0.0751], ["Ni", "2a", 0.3142, 0.4926, 0.4464], ["Pa", "2a", 0.3032, 0.9429, 0.796], ["O", "2a", 0.0259, 0.7, 0.9146], ["O", "2a", 0.0351, 0.6258, 0.2545], ["O", "2a", 0.1704, 0.7076, 0.5958], ["O", "2a", 0.3675, 0.2991, 0.2404], ["O", "2a", 0.3977, 0.1827, 0.583], ["O", "2a", 0.4416, 0.6769, 0.0417]], "relaxed_in": "r²SCAN+U (U = 2.4 eV on Ni)", "starting_structure": "a calculated one from the Alexandria database"}, "values": {"filled_shells": {"Ni 3d": {"electrons_per_atom": 8.1, "centre_eV": -3.29, "lower_mark_eV": -5.3, "upper_mark_eV": -0.9}, "Pa 6d": {"electrons_per_atom": 1.6, "centre_eV": -3.74, "lower_mark_eV": -5.4, "upper_mark_eV": -1.6}, "Pa 5f": {"electrons_per_atom": 1.5, "centre_eV": -2.18, "lower_mark_eV": -4.3, "upper_mark_eV": -0.6}, "O 2p": {"electrons_per_atom": 4.9, "centre_eV": -2.61, "lower_mark_eV": -5.1, "upper_mark_eV": -0.6}}, "shares_within_0.3_eV_of_the_valence_band_top_percent": {"O 2p": 68, "Ni 3d": 23, "Pa 5f": 4, "Ca 3d": 1, "Pa 6d": 1, "the rest": 4}, "shares_within_0.3_eV_of_the_conduction_band_bottom_percent": {"O 2p": 55, "Ni 3d": 36, "Pa 5f": 2, "Ca 3d": 1, "Pa 6d": 1, "the rest": 4}, "shares_of_the_highest_filled_state_percent": {"O 2p": 72, "Ni 3d": 21, "Pa 5f": 3, "Ca 3d": 1, "the rest": 4}, "shares_of_the_lowest_empty_state_percent": {"O 2p": 56, "Ni 3d": 36, "Pa 5f": 2, "Ca 3d": 1, "Pa 6d": 1, "the rest": 4}, "other_spins_edge_below_the_valence_band_top_eV": 0.12, "other_spins_edge_above_the_conduction_band_bottom_eV": 1.33, "top_and_bottom_have_opposite_spins": true}, "ground_state": {"method": "r²SCAN+U", "program": "our DFT code", "energy_above_hull_meV_per_atom": 218, "magnetic_order": "ferrimagnetic", "kind_of_order_is_decided_in_this_method": false}, "notes_on_the_results": {"notes": ["The remaining notes are on the crystal's structure and ground state.", "The crystal's relaxation moved far from the starting structure.", "The crystal's relaxation began in space group P2_1/c with 20 atoms in the primitive cell, and didn't keep that symmetry.", "The magnetic order is undecided, since a start with parallel spins from this structure ends lower.", "The pattern of the opposed spins is in doubt, since the order that was lowest in rougher runs seems to lack a change of structure by which the ground state gained.", "Against the structure on which the magnetic orders were first compared, the lowest one's relaxation strains the crystal by up to 7.7% and shifts atoms by up to 1.02 Å.", "Relaxed from the crystal's structure, a start with parallel spins ends as low or lower, so the magnetic order is in doubt.", "The electrons with a U may settle in several states, and this is the lowest that a search found in this cell."]}, "run_times": {"this_property": ["Our DFT code, r²SCAN+U single point with density of states, 2 runs (20 atoms, 120 k-points, 700-point k-mesh for the density of states, spin-polarised): 5.4 to 7.5 min each on 16 vCPUs (Intel Xeon).", "Of these, the runs added for the analysis of the shells (methods run: r²SCAN+U) used 2.0 vCPU-hours.", "Of these, the runs added for the analysis of the band edges (methods run: r²SCAN+U) used 87 vCPU-minutes.", "A calculation may also rest on runs that weren't added for it."]}}